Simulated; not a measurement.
{"formula": "Cs4AuH3", "space_group": "Pmmm", "property": "spin–orbit splittings at the band edges", "method": {"name": "r²SCAN with spin–orbit coupling", "program": "dft", "known_error": "In our tests on 11 semiconductors with no atom heavier than tellurium, r²SCAN's split-off energies were typically 5% under the measured ones (in Carrier and Wei, arXiv:cond-mat/0403409), while its gaps are usually too narrow, and its spin splittings have had only one test against measurement (Sakano et al., arXiv:1205.3005)."}, "notes": ["The bands, and so the gap, were made self-consistent with spin–orbit coupling, with no atom moved.", "The crystal has an inversion, which with time reversal keeps every level twofold, so no band's spins are split.", "Coordinates of k are in the reciprocal axes of the conventional cell.", "The remaining notes are on the crystal's structure and ground state.", "The gap in r²SCAN+rVV10 is typically 20 to 30% too narrow, by our tests."], "structure": {"cell": {"a": 4.546, "b": 6.68, "c": 9.394}, "sites": [["Cs", "1a", 0, 0, 0], ["Cs", "1c", 0, 0, 0.5], ["Cs", "2t", 0.5, 0.5, 0.2817], ["Au", "1e", 0, 0.5, 0], ["H", "1g", 0, 0.5, 0.5], ["H", "2s", 0.5, 0, 0.2607]], "relaxed_in": "r²SCAN+rVV10", "starting_structure": "a calculated one from the Alexandria database"}, "values": {"r²SCAN_gap_without_the_coupling_eV": 1.83, "r²SCAN_gap_with_the_coupling_eV": 1.75, "valence_top_at": "zone-boundary point k = (0.5, 0.5, 0)", "conduction_bottom_at": "zone-boundary point k = (0.5, 0.5, 0)", "valence_spin_splitting_meV": 0, "valence_spin_splitting_coefficient_α_eV_Å": 0, "conduction_spin_splitting_meV": 0, "conduction_spin_splitting_coefficient_α_eV_Å": 0}, "ground_state": {"method": "r²SCAN+rVV10", "program": "dft", "energy_above_hull_meV_per_atom": 58, "magnetic_order": "none"}, "notes_on_the_results": {"notes": ["Without the coupling, neither edge is a threefold level that lies clear of the other bands, so no split-off energy is given."]}, "run_times": {"this_property": ["r²SCAN single point, 2 runs (8 atoms): 9 s (36 k-points) and 14 s (140 k-points) on 4 vCPUs (Intel Xeon).", "r²SCAN single point with band energies, 3 runs (8 atoms, 36 k-points): from 9 s (bands at 69 k-points) to 25 s (bands at 22 k-points) on 4 vCPUs (Intel Xeon), summing to 56 s.", "r²SCAN+SOC single point with band energies (8 atoms, 36 k-points, with a search for the band edges over many further k-points): 20 s on 16 vCPUs (Intel Xeon).", "Together these used 11 vCPU-minutes."]}}